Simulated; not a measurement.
{"reaction": "NbBr → Nb + Br", "what": "Loss of Br from niobium monobromide as a radical, in the gas", "about": "Each species is calculated as one uncharged molecule in vacuum, in its lowest form found, whatever its form in a real solid, liquid or vapour. Molecules are chosen to fill series, and some have never been made.", "series": ["Loss of Br from MBr as a radical, in the gas", "Loss of X from NbX as a radical, in the gas", "Loss of Br from NbBrₙ as a radical, in the gas"], "method": {"program": "The DFT code, in Gaussian basis sets, with all electrons and scalar relativity (X2C).", "structures": "Shapes, conformers and spins were searched with the learned potential OrbMol-v2. The lowest few of each spin were then relaxed in PBE0-D3(BJ), which also gave the harmonic vibrations. That used x2c-TZVPPall on C and H, and the energies' basis on other atoms.", "energies": "Single points on those structures, each with a search for lower electronic states, in x2c-TZVPPall (quadruple zeta from K on) with added diffuse functions, and with no counterpoise correction. Open shells are unrestricted, and so is a singlet where that lowers it. Each species has the spin that is lowest in ωB97M-V, which is the main method. ωB97M(2) is a double hybrid. Its second-order term can fail badly for a partly filled d shell, above all in the first row.", "CCSD(T)": "On restricted Hartree–Fock orbitals, in x2c-TZVPPall, plus MP2's change on going to x2c-QZVPPall with added diffuse functions. Hf to Hg instead have cc-pwCVTZ-PP and cc-pwCVQZ-PP, with core potentials. The valence is correlated, with any shells just under it, and the rest is frozen. It isn't extrapolated to a complete basis.", "thermal_terms": "An ideal gas at 1 bar, of rigid rotors with PBE0-D3(BJ)'s unscaled harmonic vibrations. The entropy of modes under about 100 cm⁻¹ is damped by Grimme's formula. Only one conformer counts, so entropies and free energies of floppy molecules are rough. All the methods share these terms, and the spin–orbit shift.", "charges_and_bond_orders": "Intrinsic charges and spin populations come from the DFT code's own form of intrinsic atomic orbitals, and bond orders are Wiberg–Mayer indices in similar orbitals.", "spin_orbit_coupling": "Only degenerate radicals' first-order lowering is counted, from their PBE0 orbitals, or for a free atom from the DFT code's built-in PBE atom."}, "check_against_measurements": "This reaction counts as unchecked, as the check had too few cases like it. On 30 measured transition metals' bond enthalpies (nearly all to F, Cl or methyl, and none of them to Zr or Hf), ωB97M-V is off by a mean of 18 kJ/mol (4.8%), and passes the marks that were set beforehand.", "check_of_the_search": "Of 139 random reactions that were searched again, with 2.5 times the effort and other random starts, 0 of 263 species and 2 of 32 saddles came out over 4 kJ/mol lower. The largest fall in a barrier was 41 kJ/mol (13%). The reaction enthalpies moved by a mean of 0.1 kJ/mol (0.04%). That leaves out 1 whose repeat hadn't ended.", "doubts": ["Nb has a degenerate ground state, whose spin–orbit lowering (about 8 kJ/mol to first order) is treated only roughly, and may be missed in part or wholly. Every method shares that error."], "products_less_reactants": {"enthalpy_at_298_K_kJ_per_mol": {"ωB97M-V": 365.7, "PBE0-D3(BJ)": 368.5, "r²SCAN-D4": 373.2, "ωB97M(2)": 379.1, "CCSD(T)": 374.7}, "agreement": "The 5 values agree on its sign. They span 13 kJ/mol, or 4% of ωB97M-V's.", "its_parts_kJ_per_mol": {"ωB97M-V electronic energy": 383.5, "spin–orbit shift": -19.2, "PBE0-D3(BJ) zero-point energy": -1.7, "heating to 298 K": 3.1}, "PBE0-D3(BJ)_entropy_at_298_K_J_per_mol_K": 91, "ωB97M-V_Gibbs_energy_at_1_bar_kJ_per_mol": {"298 K": 339, "500 K": 320, "700 K": 301}, "D3(BJ)_dispersion's_part_of_PBE0's_value_kJ_per_mol": 4.9}, "the_broken_bond_in_PBE0-D3(BJ)": {"ligand": "Br", "distances_Å": {"Nb–Br": 2.437}, "bond_order": 1.08, "relaxed_force_constant_N_per_m": 194, "ligand's_intrinsic_charge_e": -0.38, "ligand's_Bader_charge_e": -0.6, "electronic_energy_to_part_the_unrelaxed_fragments_kJ_per_mol": 385, "their_relaxation_afterwards_kJ_per_mol": {"the rest": 0, "the ligand": 0}}, "ceilings_on_the_rate": {"method": "A rough ceiling, as no path was searched: the equilibrium constant, times the rate at which the two products would rejoin if every collision of hard spheres 5 Å across did so, and at most kT/h. A barrier to rejoining, a change of spin or the need to line up makes the real rate lower, perhaps by powers of ten. It's the forward rate alone, in the high-pressure limit, so a small molecule at a reactor's pressure can be far slower, and a surface far faster. The rates aren't checked against measurements, and an error of 10 kJ/mol changes one 8-fold at 300 °C. The methods share their entropies, whose error can be tenfold too, and isn't in the spread.", "200 °C": {"log10_of_the_rate_per_s": {"ωB97M-V": -25.8, "PBE0-D3(BJ)": -26.1, "r²SCAN-D4": -26.6, "ωB97M(2)": -27.3, "CCSD(T)": -26.8}, "spread_across_methods_in_powers_of_ten": 1.5, "in_ωB97M-V": {"set_by": "the products' parting", "ΔH_kJ_per_mol": 367, "log10_of_the_prefactor_of_exp(−ΔH/RT)_per_s": 14.7}}, "300 °C": {"log10_of_the_rate_per_s": {"ωB97M-V": -18.8, "PBE0-D3(BJ)": -19.0, "r²SCAN-D4": -19.5, "ωB97M(2)": -20.0, "CCSD(T)": -19.6}, "spread_across_methods_in_powers_of_ten": 1.2, "in_ωB97M-V": {"set_by": "the products' parting", "ΔH_kJ_per_mol": 368, "log10_of_the_prefactor_of_exp(−ΔH/RT)_per_s": 14.7}}, "400 °C": {"log10_of_the_rate_per_s": {"ωB97M-V": -13.8, "PBE0-D3(BJ)": -14.1, "r²SCAN-D4": -14.4, "ωB97M(2)": -14.9, "CCSD(T)": -14.5}, "spread_across_methods_in_powers_of_ten": 1.0, "in_ωB97M-V": {"set_by": "the products' parting", "ΔH_kJ_per_mol": 369, "log10_of_the_prefactor_of_exp(−ΔH/RT)_per_s": 14.8}}}, "species": [{"species": "NbBr", "name": "niobium monobromide", "formula": "BrNb", "spin": "quintet", "⟨S²⟩_in_ωB97M-V": 6.008, "spins_tried": ["singlet", "triplet", "quintet"], "electronic_energies_of_other_low_spins_over_this_one_kJ_per_mol": {"broken-symmetry triplet (a mixture of spins, with ⟨S²⟩ = 2.72 in ωB97M-V)": {"ωB97M-V": 57.5, "PBE0-D3(BJ)": 66.8, "r²SCAN-D4": 60.2, "ωB97M(2)": 62.9}}, "starts_relaxed": {"by the learned potential": 26, "by DFT, until clearly higher": 3}, "in_PBE0-D3(BJ)": {"bonds_to_the_centre": [{"ligand": "Br", "count": 1, "distances_Å": {"Nb–Br": 2.437}, "bond_order": 1.08, "relaxed_force_constant_N_per_m": 194, "ligand's_intrinsic_charge_e": -0.38}], "centre's_charge_e": {"intrinsic": 0.38, "Bader": 0.6}, "centre's_intrinsic_spin_population": 4.03, "dipole_moment_D": 3.88, "highest_filled_level_eV": -5.38, "orbital_gap_eV": 2.72, "zero_point_energy_kJ_per_mol": 1.7, "entropy_at_298_K_J_per_mol_K": 270, "strongest_harmonic_infrared_bands_[cm⁻¹,km/mol]": [[277, 27]], "atoms_Å": "Nb 0.000 0.000 0.000; Br -1.455 -1.887 -0.508"}}, {"species": "Nb", "name": "niobium atom", "formula": "Nb", "spin": "sextet", "⟨S²⟩_in_ωB97M-V": 8.752, "spins_tried": ["doublet", "quartet", "sextet"], "electronic_energies_of_other_low_spins_over_this_one_kJ_per_mol": {"quartet": {"ωB97M-V": 32.9, "PBE0-D3(BJ)": 68.6, "r²SCAN-D4": 65.6, "ωB97M(2)": 29.9}}, "in_PBE0-D3(BJ)": {"centre's_intrinsic_spin_population": 5.0, "dipole_moment_D": 0.0, "highest_filled_level_eV": -4.63, "orbital_gap_eV": 2.7, "zero_point_energy_kJ_per_mol": 0.0, "entropy_at_298_K_J_per_mol_K": 186, "atoms_Å": "Nb 0.000 0.000 0.000"}}, {"species": "Br", "name": "bromine atom", "formula": "Br", "smiles": "[Br]", "spin": "doublet", "⟨S²⟩_in_ωB97M-V": 0.752}], "run_times": ["search over shapes, conformers and spins, with the learned potential OrbMol-v2 (2 atoms): 13 s on 4 vCPUs (AMD EPYC).", "PBE0-D3(BJ) relaxations and vibrations, in the DFT code, 3 runs (1 to 2 atoms): 7 to 425 s each on 4 vCPUs (AMD EPYC, Intel Xeon).", "single points in four functionals, with PBE0's charges and bond orders, in the DFT code, 5 runs (1 to 2 atoms): 12 to 296 s each on 4 vCPUs (AMD EPYC, Intel Xeon).", "PBE0 single points without and with spin–orbit coupling, in the DFT code, 3 runs (1 to 2 atoms): 3 to 48 s each on 4 vCPUs (AMD EPYC).", "CCSD(T) in a triple-zeta basis, and MP2 in a quadruple-zeta one, in the DFT code, 3 runs (1 to 2 atoms): 4 to 155 s each on 4 vCPUs (AMD EPYC).", "PBE0-D3(BJ) single points of the two unrelaxed fragments, in the DFT code (1 atoms): 7 s on 4 vCPUs (AMD EPYC)."]}